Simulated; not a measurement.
{"formula": "Mn2P2O7", "space_group": "P2_1/c", "property": "band gap and magnetic moments under pressure", "method": {"name": "r²SCAN+U (U = 1.7 eV on Mn), from cells of slightly less and more volume with the shape and atoms relaxed, at 0 K", "program": "dft", "known_error": "In our tests of r²SCAN on nine mostly stiff crystals without moments, the gap's dE/d ln V was on average 1.0 eV from the measured one and its dE/dP 7 meV per GPa, though a soft crystal's error per GPa can be many times that, and those tests say nothing of a magnet's slopes."}, "notes": ["The remaining notes are on the crystal's structure and ground state.", "In our tests on oxides of divalent Mn or Ni, the gap in r²SCAN with a U was mostly too narrow, by up to 1.8 eV.", "r²SCAN+U can choose the wrong magnetic order, or give one to a crystal that really has none."], "values": {"gap_slope_with_pressure_meV_per_GPa": 11.6, "gap_slope_with_log_volume_eV": -1.34, "least_direct_gap_slope_with_log_volume_eV": -1.36, "log_moment_slope_with_log_volume": 0.02, "hydrostatic_bulk_modulus_GPa": 115}, "structure": {"cell": {"a": 4.547, "b": 10.328, "c": 5.407, "beta": 97.12}, "sites": [["Mn", "4e", 0.3975, 0.1534, 0.5899], ["P", "4e", 0.1418, 0.6103, 0.35], ["O", "2a", 0, 0, 0], ["O", "4e", 0.1133, 0.1977, 0.2533], ["O", "4e", 0.2878, 0.5442, 0.1438], ["O", "4e", 0.3703, 0.6781, 0.5357]], "relaxed_in": "r²SCAN+U (U = 1.7 eV on Mn)", "starting_structure": "a calculated one from the Alexandria database"}, "ground_state": {"method": "r²SCAN+U", "program": "dft", "energy_above_hull_meV_per_atom": 0, "band_gap_eV": 4.06, "magnetic_order": "antiferromagnetic"}, "notes_on_the_results": {"notes": ["With 2% less and more volume (steps of 0.02 in ln V), and the shape and atoms relaxed, in the same magnetic order, the pressure changes by +2.43 and −2.19 GPa, which is a bulk modulus of 115 GPa. Each 1% of volume changes a by 0.35%, b by 0.26% and c by 0.42%, and the angles too.", "The r²SCAN+U gap changes by +27 meV when squeezed and by −27 meV when stretched, so dE/d ln V is −1.34 eV and dE/dP is 11.6 meV per GPa.", "The gap stays direct, so the least direct gap has nearly the same slope.", "The integral of the spin density's size, which is 0.90 μB per atom, changes by −0.05% when squeezed and by +0.05% when stretched, so d ln m/d ln V is 0.02."]}, "run_times": {"this_property": ["r²SCAN+U relaxation in a fixed cell, 9 runs (44 atoms, 84 k-points, spin-polarised): from 36 s to 2.1 min (both of those: 2 steps) on 16 vCPUs, summing to 11 min.", "r²SCAN+U single point with band energies, 3 runs (44 atoms, 84 k-points, bands at 68 k-points, spin-polarised): 64 s to 2.4 min each on 16 vCPUs, summing to 4.8 min.", "Together these used 4.3 vCPU-hours."]}}